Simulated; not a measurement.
{"material": "amorphous Fe₅₅B₂₀Co₂₀Ta₅", "nominal_atomic_percent": {"B": 20.0, "Co": 20.0, "Fe": 55.0, "Ta": 5.0}, "how_its_cells_were_made": "The learned potential PET-OMat-S 1.0 cooled 4 melts of about 100 atoms (starting temperature 2600 to 3000 K) at 72 to 81 K/ps, with its pressure corrected to DFT's, to 45% of their starting temperature, and then to 300 K in a few ps. VASP, in r²SCAN at one k-point, with collinear spin from a ferromagnetic start, then relaxed each glass's atoms and volume at 0 K. So fast a quench leaves more disorder than a real glass has, and the composition may really crystallise or unmix.", "cell": "Number 1 of 4. One cell's values scatter about the glass's.", "atoms_in_the_cell": {"B": 19, "Co": 20, "Fe": 54, "Ta": 5}, "structure": {"method": "A learned potential's quench, relaxed in r²SCAN by VASP.", "cubic_cell_side_angstrom": 10.163, "positions_angstrom": {"B": [[2.51, 9.69, 1.25], [1.89, 0.8, 8.67], [8.73, 8.8, 2.2], [0.75, 5.08, 8.84], [1.79, 7.62, 6.01], [0.25, 5.89, 3.68], [0.02, 2.63, 2.95], [4.77, 1.89, 4.69], [6.46, 2.91, 8.32], [3.9, 6.92, 2.52], [6.23, 9.84, 4.13], [5.92, 5.88, 9.28], [3.52, 0.99, 7.92], [3.31, 8.16, 8.6], [3.0, 1.18, 4.76], [1.25, 3.83, 5.9], [7.53, 1.19, 1.52], [3.69, 3.15, 1.13], [3.01, 1.36, 1.34]], "Co": [[4.62, 0.02, 5.54], [9.49, 1.88, 6.32], [7.48, 3.08, 6.61], [2.6, 8.45, 2.68], [1.65, 2.95, 1.7], [4.9, 6.13, 0.8], [9.34, 4.46, 9.98], [8.19, 8.77, 8.22], [5.51, 3.88, 2.11], [0.14, 8.36, 6.97], [7.37, 5.0, 1.16], [9.12, 6.82, 2.11], [5.21, 1.57, 8.99], [2.47, 4.1, 7.97], [4.39, 5.36, 4.31], [1.21, 0.85, 0.38], [8.44, 7.43, 5.95], [7.61, 8.24, 3.87], [0.51, 8.78, 1.5], [1.22, 2.25, 4.54]], "Fe": [[2.83, 7.44, 0.39], [7.21, 0.75, 7.74], [7.06, 2.72, 0.25], [6.97, 1.27, 5.31], [3.86, 6.04, 8.67], [5.01, 9.65, 7.8], [6.15, 6.46, 2.71], [5.04, 3.99, 9.78], [8.29, 5.73, 3.94], [1.95, 1.96, 6.92], [4.75, 8.62, 1.36], [6.7, 6.94, 7.66], [3.59, 9.98, 9.74], [1.45, 6.45, 2.11], [1.67, 6.82, 8.06], [0.85, 0.19, 5.52], [2.64, 5.48, 6.21], [10.03, 0.41, 8.12], [3.08, 2.36, 9.54], [6.22, 1.63, 3.14], [9.89, 4.15, 7.31], [3.6, 2.62, 3.14], [9.22, 6.46, 8.17], [2.42, 9.45, 7.25], [0.74, 2.74, 9.14], [3.39, 3.33, 5.47], [4.91, 8.15, 3.96], [6.51, 8.86, 6.01], [8.63, 2.44, 8.66], [2.22, 4.8, 0.12], [0.27, 6.65, 0.08], [6.26, 6.44, 5.19], [5.0, 2.1, 6.76], [4.15, 0.23, 3.08], [2.68, 9.16, 4.81], [5.11, 1.5, 1.11], [2.48, 6.73, 4.24], [1.23, 8.91, 9.37], [1.55, 0.6, 2.91], [9.35, 3.7, 4.72], [9.46, 2.15, 1.02], [8.0, 3.21, 2.69], [6.46, 9.96, 9.98], [9.99, 4.57, 2.06], [0.3, 5.97, 5.76], [1.73, 4.45, 3.92], [6.74, 9.57, 2.14], [5.25, 7.9, 9.29], [3.38, 4.98, 2.19], [8.71, 9.8, 5.93], [7.97, 5.21, 6.28], [6.24, 3.76, 4.55], [7.45, 4.69, 8.68], [8.86, 10.03, 0.37]], "Ta": [[7.51, 7.47, 0.34], [4.15, 7.52, 6.44], [0.12, 8.22, 4.06], [8.94, 0.69, 3.43], [5.25, 4.69, 7.03]]}}, "density": {"method": "The volume that VASP's r²SCAN gave after the learned potential's quench.", "known_error": "Against 31 measured amorphous metals it was 3% high on average, and its root-mean-square error in a change was 9%.", "g_per_cm3": 8.39}}